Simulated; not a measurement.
{"formula": "CuFe2Se4", "space_group": "Fd-3m", "property": "electric field gradients and quadrupole couplings", "method": {"name": "r²SCAN", "program": "dft", "known_error": "In our tests on 74 crystals, none a known magnet or with a U, 83 quadrupole couplings lay typically 10% from the measured ones, but small ones can be far off, and in four salts with nearly degenerate d orbitals Fe's Mössbauer splittings were mostly 1.6 to 3 times too large."}, "notes": ["The gradients are for atoms at rest. Vzz is the tensor's principal value of largest size. A coupling is the size of eQVzz/h, for the isotope's tabulated quadrupole moment Q (Stone, IAEA, INDC(NDS)-0833, 2021).", "The gradients are those of the magnetic state, whose order, uneven filling of the orbitals or slight distortion can give a site a gradient or an asymmetry that the structure's symmetry forbids. Where it makes a site's atoms differ, the largest is given. An NQR line leaves out the hyperfine field of that order, which would split it.", "The remaining notes are on the crystal's structure and ground state.", "Without a U, r²SCAN can turn an insulating sulfide or selenide with moments into a metal, as r²SCAN did GaV₄S₈ in our tests, though most such metals had no gap in HSE06 either.", "r²SCAN can give a metal moments that are too large, or that the real one lacks, and can choose the wrong order."], "caution": "Some of these results are doubtful; see the notes after them.", "values": {"sites": {"Cu": {"Vzz_1e21_V_per_m2": 0.09, "asymmetry": 0.0, "isotope": "63Cu", "quadrupole_coupling_size_MHz": 0.471, "highest_NQR_line_MHz": 0.236}, "Fe": {"Vzz_1e21_V_per_m2": -6.31, "asymmetry": 0.8, "Vzz_axis": "at 41° to its shortest bond (to Se)"}, "Se": {"Vzz_1e21_V_per_m2": 2.93, "asymmetry": 0.8}}}, "structure": {"origin_choice": 2, "cell": {"a": 10.311}, "sites": [["Cu", "8a", 0.125, 0.125, 0.125], ["Fe", "16d", 0.5, 0.5, 0.5], ["Se", "32e", 0.2574, 0.2574, 0.2574]], "relaxed_in": "r²SCAN", "starting_structure": "a calculated one from the Alexandria database"}, "ground_state": {"method": "r²SCAN", "program": "dft", "energy_above_hull_meV_per_atom": 70, "magnetic_order": "antiferromagnetic", "kind_of_order_is_decided_in_this_method": false}, "notes_on_the_results": {"notes": ["By Löwdin's projections, Fe's d orbitals hold 6.44 electrons, and dxy + dx²−y² − (dxz + dyz)/2 − dz² is −0.31, with z along the axis of Vzz. These counts move charge from anions to cations, so they compare only between sites with like neighbours, and to about 0.03 electron. A positive imbalance makes Vzz more positive, but uneven p orbitals, which aren't counted, often outweigh it.", "At Cu and Se, a coarser mesh of k-points may change the gradient by up to a quarter, or by 0.04 × 10²¹ V/m² where it is small.", "Where the asymmetry is near 1, Vzz's sign and axis say little.", "The remaining notes are on the crystal's structure and ground state.", "The magnetic order is undecided, since the lowest states are too close to rank with confidence.", "In its magnetic order, a distortion strains the crystal by up to 0.2%, which is averaged out in the structure that is given."]}, "run_times": {"this_property": ["r²SCAN single point with electric field gradients, 2 runs (14 atoms, spin-polarised): 33 s (7×7×7 k-mesh) and 61 s (9×9×9 k-mesh) on 16 vCPUs (AMD EPYC).", "r²SCAN single point (14 atoms, 7×7×7 k-mesh, spin-polarised): 96 s on 16 vCPUs (Intel Xeon).", "Together these used 51 vCPU-minutes."]}}